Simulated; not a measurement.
{"formula": "Gd5O4(SeO3)2Br3", "space_group": "C2/m", "property": "band gap", "method": {"name": "HSE06, without phonons or spin–orbit coupling", "program": "dft"}, "notes": ["Whether the gap is direct is judged in the zone of the magnetic cell, which is twice as large as the crystal's primitive cell and folds its bands.", "HSE06 with spin–orbit coupling isn't set up here for magnets.", "The remaining notes are on the crystal's structure and ground state.", "r²SCAN can choose the wrong magnetic order, or give one to a crystal that really has none."], "caution": "The crystal's structure or ground state is in some doubt; see the notes after the results.", "structure": {"cell": {"a": 12.444, "b": 5.506, "c": 10.126, "beta": 91.77}, "sites": [["Gd", "2a", 0, 0, 0], ["Gd", "4i", 0.2912, 0, 0.1014], ["Gd", "4i", 0.3925, 0, 0.7696], ["Se", "4i", 0.0835, 0, 0.6958], ["Br", "2d", 0, 0.5, 0.5], ["Br", "4i", 0.1796, 0, 0.3623], ["O", "4i", 0.2136, 0, 0.7403], ["O", "8j", 0.0466, 0.2363, 0.7998], ["O", "8j", 0.1463, 0.2533, 0.0579]], "relaxed_in": "r²SCAN", "starting_structure": "a calculated one from the Open Quantum Materials Database"}, "values": {"band_gap_eV": 5.01, "gap_type": "indirect", "least_direct_gap_eV": 5.05, "band_gap_with_spin_orbit_eV": null}, "ground_state": {"method": "r²SCAN", "program": "dft", "energy_above_hull_meV_per_atom": 0, "band_gap_eV": 3.93, "magnetic_order": "antiferromagnetic", "kind_of_order_is_decided_in_this_method": false}, "notes_on_the_results": {"notes": ["The remaining notes are on the crystal's structure and ground state.", "The magnetic order is undecided, since the lowest states are too close to rank with confidence."], "on_the_method": {"known_error": "In our tests on crystals other than halides to which it gave 4 to 6 eV, HSE06 missed 14 measured band gaps by 0.4 eV on average, nearly always too narrow, and 28 edges of absorption by as much, either way."}}, "run_times": {"this_property": ["HSE06 single point with band energies (40 atoms, 12 k-points, bands at 5 k-points, spin-polarised): 2.0 min on 32 vCPUs (AMD EPYC)."]}}